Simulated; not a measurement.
{"formula": "Fr2NaSbCl6", "space_group": "Fm-3m", "property": "relaxed structure and formation energy", "method": {"name": "r²SCAN+rVV10", "program": "dft", "known_error": "On compounds with a large volume per atom in our tests, it missed measured formation enthalpies by 0.06 eV per atom and volumes by 1.7% on average."}, "notes": ["A learned potential took the relaxation's first steps, and DFT finished it. No distortion of lower symmetry was looked for, except any that an order of spins or orbitals brings, so the crystal may be unstable against one.", "The values with spin–orbit coupling rest on a further run, with no atom moved. All the others leave it out.", "The hull is built from a list of measured and predicted phases of these elements, in the same method. Most of those were relaxed by a learned potential and then loosely by DFT, which in a few left the potential's cell as it was.", "Our list of phases has no other structure of this formula, so none was compared.", "Nearly all the compounds of Fr from which the hull is built are copies of like elements' compounds, so a missing competing phase is likelier than usual.", "Francium has no stable isotope, so this crystal is radioactive.", "The gap of a halide in r²SCAN+rVV10 is typically 25 to 35% too narrow, by our tests."], "structure": {"cell": {"a": 10.735}, "sites": [["Fr", "8c", 0.25, 0.25, 0.25], ["Na", "4a", 0, 0, 0], ["Sb", "4b", 0.5, 0.5, 0.5], ["Cl", "24e", 0.2536, 0, 0]], "relaxed_in": "r²SCAN+rVV10", "before_relaxation": {"source": "a guess, made by putting other elements into another crystal's structure, with its cell estimated from like compounds, by learned potentials and a fit to DFT's volumes", "space_group": "Fm-3m", "cell": {"a": 10.896}, "sites": [["Fr", "8c", 0.25, 0.25, 0.25], ["Na", "4a", 0, 0, 0], ["Sb", "4b", 0.5, 0.5, 0.5], ["Cl", "24e", 0.2539, 0, 0]]}}, "values": {"formation_energy_eV_per_atom": -1.849, "energy_above_hull_meV_per_atom": 0, "band_gap_eV": 3.36, "gap_is_direct": false, "least_direct_gap_eV": 3.54, "density_g_per_cm3": 4.31, "volume_Å3_per_atom": 30.93, "magnetic_order": "none", "formation_energy_with_spin_orbit_eV_per_atom": -1.844, "band_gap_with_spin_orbit_eV": 3.26, "least_direct_gap_with_spin_orbit_eV": 3.44, "dimensions_of_bonding": 3, "is_polar": false, "nearest_neighbours_Å": {"Sb–Cl": 2.64, "Na–Cl": 2.72, "Fr–Cl": 3.8}, "neighbours": {"Fr": "12 Cl at 3.80 Å [FrCl₁₂ cuboctahedron]", "Na": "6 Cl at 2.72 Å [NaCl₆ octahedron]", "Sb": "6 Cl at 2.64 Å [SbCl₆ octahedron]", "Cl": "1 Sb at 2.64 Å, 1 Na at 2.72 Å and 4 Fr at 3.80 Å"}, "lowest_mixture_of_other_formulas": [{"formula": "Fr3Sb2Cl9", "space_group": "P-3m1", "share_of_atoms": 0.7, "formation_energy_eV_per_atom": -1.695, "structure_is_by_analogy": true}, {"formula": "NaCl", "space_group": "Fm-3m", "share_of_atoms": 0.2, "formation_energy_eV_per_atom": -2.147, "structure_is_from": "the Materials Project"}, {"formula": "FrCl", "space_group": "Pm-3m", "share_of_atoms": 0.1, "formation_energy_eV_per_atom": -2.266, "structure_is_by_analogy": true}], "energy_above_that_mixture_meV_per_atom": -7}, "notes_on_the_results": {"notes": ["Through its 6 Cl, Na shares corners with 6 Sb. Through its 6 Cl, Sb shares corners with 6 Na. That count leaves out Fr.", "The formation energy is relative to bcc Fr (a calculated form, as the solid has never been made), bcc Na, rhombohedral Sb and Cl₂ molecules.", "The relaxed crystal is itself among the listed phases, one built by analogy with a form of Cs₂NaSbCl₆.", "No moments survive from a start with parallel spins.", "The band gap is indirect, from W to L. The least direct gap lies at L."]}, "run_times": {"relaxation_and_ground_state": ["The learned potential PET-MAD, first guess at the structure, which DFT may not use (10 atoms): 13 s on 4 vCPUs (AMD EPYC).", "r²SCAN+rVV10 single point, 3 runs (10 atoms): from 14 s (3×3×3 k-mesh) to 55 s (3×3×3 k-mesh, spin-polarised) on 4 vCPUs (Intel Xeon), summing to 89 s.", "r²SCAN+rVV10 relaxation (10 atoms, 3×3×3 k-mesh, 5 steps): 60 s on 4 vCPUs (Intel Xeon).", "r²SCAN+rVV10 single point with band energies, 2 runs (10 atoms, 3×3×3 k-mesh): 19 s (bands at 13 k-points) and 22 s (bands at 22 k-points) on 4 vCPUs (Intel Xeon).", "r²SCAN+rVV10+SOC single point with band energies (10 atoms, 3×3×3 k-mesh, bands at 10 k-points): 18 s on 16 vCPUs (AMD EPYC).", "Together these used 18 vCPU-minutes."]}}